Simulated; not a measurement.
{"formula": "C10H9NO6Zn", "space_group": "P-1", "property": "electric field gradients and quadrupole couplings", "method": {"name": "r²SCAN+rVV10", "program": "dft", "known_error": "In our tests on 74 crystals, 83 quadrupole couplings of various elements lay typically 10% from the measured ones, and within 25% four times in five, though small ones can be far off."}, "notes": ["The gradients are for atoms at rest. Vzz is the tensor's principal value of largest size. A coupling is the size of eQVzz/h, for the isotope's tabulated quadrupole moment Q (Stone, IAEA, INDC(NDS)-0833, 2021). A site's number counts its element's sites in the structure's order.", "Our tests had no ²H, and no ¹⁴N in a molecule. Where water or a CH₃, NH₃ or NH₄ group turns, a measured coupling is an average, and can be far smaller.", "The remaining notes are on the crystal's structure and ground state.", "The gap in r²SCAN+rVV10 is typically 20 to 30% too narrow, by our tests."], "caution": "Some of these results are doubtful; see the notes after them.", "structure": {"cell": {"a": 7.648, "b": 8.916, "c": 8.891, "alpha": 115.15, "beta": 102.21, "gamma": 100.67}, "sites": [["N", "2i", 0.2437, 0.1709, 0.0915], ["H", "2i", 0.0802, 0.9418, 0.6833], ["H", "2i", 0.126, 0.1779, 0.1293], ["H", "2i", 0.127, 0.2119, 0.8806], ["H", "2i", 0.1798, 0.4804, 0.3444], ["H", "2i", 0.2296, 0.0411, 0.018], ["H", "2i", 0.2741, 0.4034, 0.0764], ["H", "2i", 0.3577, 0.4431, 0.7926], ["H", "2i", 0.366, 0.2267, 0.2034], ["H", "2i", 0.3767, 0.2568, 0.9454], ["Zn", "2i", 0.4012, 0.8927, 0.2557], ["C", "2i", 0.0303, 0.8186, 0.5633], ["C", "2i", 0.0861, 0.5589, 0.37], ["C", "2i", 0.0953, 0.4976, 0.7464], ["C", "2i", 0.1506, 0.7191, 0.5231], ["C", "2i", 0.1541, 0.2409, 0.5483], ["C", "2i", 0.1684, 0.6687, 0.9117], ["C", "2i", 0.215, 0.3974, 0.705], ["C", "2i", 0.2563, 0.2668, 0.9911], ["C", "2i", 0.2858, 0.1393, 0.5004], ["C", "2i", 0.3462, 0.782, 0.647], ["O", "2i", 0.1089, 0.7922, 0.9202], ["O", "2i", 0.2268, 0.0062, 0.3485], ["O", "2i", 0.2945, 0.6769, 0.0378], ["O", "2i", 0.409, 0.9451, 0.7626], ["O", "2i", 0.4359, 0.6771, 0.635], ["O", "2i", 0.4479, 0.1916, 0.6091]], "relaxed_in": "r²SCAN+rVV10", "starting_structure": "a measured one from the Crystallography Open Database"}, "values": {"sites": {"N": {"Vzz_1e21_V_per_m2": 2.61, "asymmetry": 0.83, "Vzz_axis": "towards a neighbouring C", "isotope": "14N", "quadrupole_coupling_size_MHz": 1.29, "highest_NQR_line_MHz": 1.24}, "H1": {"Vzz_1e21_V_per_m2": 2.93, "asymmetry": 0.02, "isotope": "2H", "quadrupole_coupling_size_MHz": 0.203, "highest_NQR_line_MHz": 0.153}, "H2": {"Vzz_1e21_V_per_m2": 2.88, "asymmetry": 0.04, "isotope": "2H", "quadrupole_coupling_size_MHz": 0.199, "highest_NQR_line_MHz": 0.151}, "H3": {"Vzz_1e21_V_per_m2": 2.74, "asymmetry": 0.07, "isotope": "2H", "quadrupole_coupling_size_MHz": 0.189, "highest_NQR_line_MHz": 0.145}, "H4": {"Vzz_1e21_V_per_m2": 2.88, "asymmetry": 0.03, "isotope": "2H", "quadrupole_coupling_size_MHz": 0.199, "highest_NQR_line_MHz": 0.151}, "H5": {"Vzz_1e21_V_per_m2": 2.9, "asymmetry": 0.03, "isotope": "2H", "quadrupole_coupling_size_MHz": 0.2, "highest_NQR_line_MHz": 0.152}, "H6": {"Vzz_1e21_V_per_m2": 2.72, "asymmetry": 0.07, "isotope": "2H", "quadrupole_coupling_size_MHz": 0.188, "highest_NQR_line_MHz": 0.144}, "H7": {"Vzz_1e21_V_per_m2": 2.87, "asymmetry": 0.03, "isotope": "2H", "quadrupole_coupling_size_MHz": 0.198, "highest_NQR_line_MHz": 0.15}, "H8": {"Vzz_1e21_V_per_m2": 1.83, "asymmetry": 0.04, "isotope": "2H", "quadrupole_coupling_size_MHz": 0.126, "highest_NQR_line_MHz": 0.096}, "H9": {"Vzz_1e21_V_per_m2": 2.78, "asymmetry": 0.08, "isotope": "2H", "quadrupole_coupling_size_MHz": 0.192, "highest_NQR_line_MHz": 0.148}, "Zn": {"Vzz_1e21_V_per_m2": -3.5, "asymmetry": 0.94, "isotope": "67Zn", "quadrupole_coupling_size_MHz": 10.3, "highest_NQR_line_MHz": 2.76}, "C1": {"Vzz_1e21_V_per_m2": 3.84, "asymmetry": 0.04}, "C2": {"Vzz_1e21_V_per_m2": 3.72, "asymmetry": 0.02}, "C3": {"Vzz_1e21_V_per_m2": 2.26, "asymmetry": 0.47}, "C4": {"Vzz_1e21_V_per_m2": 2.41, "asymmetry": 0.37}, "C5": {"Vzz_1e21_V_per_m2": 2.14, "asymmetry": 0.64}, "C6": {"Vzz_1e21_V_per_m2": 3.77, "asymmetry": 0.43}, "C7": {"Vzz_1e21_V_per_m2": 3.87, "asymmetry": 0.07}, "C8": {"Vzz_1e21_V_per_m2": 3.82, "asymmetry": 0.04}, "C9": {"Vzz_1e21_V_per_m2": 3.84, "asymmetry": 0.52}, "C10": {"Vzz_1e21_V_per_m2": 3.82, "asymmetry": 0.43}, "O1": {"Vzz_1e21_V_per_m2": -13.2, "asymmetry": 0.46, "isotope": "17O", "quadrupole_coupling_size_MHz": 8.15, "highest_NQR_line_MHz": 2.35}, "O2": {"Vzz_1e21_V_per_m2": 10.6, "asymmetry": 0.97, "isotope": "17O", "quadrupole_coupling_size_MHz": 6.54, "highest_NQR_line_MHz": 1.74}, "O3": {"Vzz_1e21_V_per_m2": 10.7, "asymmetry": 0.85, "isotope": "17O", "quadrupole_coupling_size_MHz": 6.6, "highest_NQR_line_MHz": 1.79}, "O4": {"Vzz_1e21_V_per_m2": -14.1, "asymmetry": 0.68, "isotope": "17O", "quadrupole_coupling_size_MHz": 8.7, "highest_NQR_line_MHz": 2.43}, "O5": {"Vzz_1e21_V_per_m2": -12.9, "asymmetry": 0.31, "isotope": "17O", "quadrupole_coupling_size_MHz": 7.99, "highest_NQR_line_MHz": 2.35}, "O6": {"Vzz_1e21_V_per_m2": -13.7, "asymmetry": 0.71, "isotope": "17O", "quadrupole_coupling_size_MHz": 8.45, "highest_NQR_line_MHz": 2.34}}}, "ground_state": {"method": "r²SCAN+rVV10", "program": "dft", "energy_above_hull_meV_per_atom": 145, "magnetic_order": "none"}, "notes_on_the_results": {"notes": ["By Löwdin's projections, N's p orbital along the axis of Vzz holds 1.27 electrons, and the two across it 1.42 each on average. These counts move charge from anions to cations, so they compare only between sites with like neighbours, and to about 0.03 electron. In our tests an imbalance of under 0.2 electron followed the gradient poorly.", "Where the asymmetry is near 1, Vzz's sign and axis say little."]}, "run_times": {"this_property": ["r²SCAN+rVV10 single point with electric field gradients (54 atoms, 96 k-points): 28 s on 16 vCPUs (AMD EPYC).", "r²SCAN+rVV10 single point (54 atoms, 96 k-points): 51 s on 16 vCPUs (AMD EPYC).", "Together these used 21 vCPU-minutes."]}}